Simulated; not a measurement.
{"step": "CH3CH2CH2C* → CH2CH2CH2C* + H*", "face": "Ir(111)", "about": "Part of a network of reactions for the thermal atomic layer deposition of Ir on itself. The slab was cut from the crystal at rev-vdW-DF2's lattice (a = 3.859 Å), and is 11.1 Å thick, with its lowest 67% of atoms held. In rev-vdW-DF2's tests of this slab with Cl, CO and an adatom, a finer k-mesh than the energies' moved an energy of adsorption by up to 0.02 eV (1.0%), a wider cell (where the site was the same) by 0.05 eV (2.3%), and more held layers by 0.06 eV (2.9%), where the percentages are of those energies' mean size.", "method": "Plane-wave PAW DFT in our DFT code. rev-vdW-DF2 made the structures and vibrations, from starts that learned potentials proposed, and r²SCAN+rVV10, optB88-vdW and RPBE are single points on those structures. optB88-vdW is close kin to rev-vdW-DF2, so their agreement shows little, and RPBE has no dispersion, so it binds large fragments too weakly. A star marks what is adsorbed. Each fragment is alone in its cell on a clean face, where a film that grows is crowded and rough. Energies are electronic, with no zero-point energy unless they say so. The slab is Ir96, with its lowest 64 atoms held, in a cell of 1.03 nm² by 30 Å, with a dipole correction. Its k-mesh is 2×2 shifted for structures and 3×3 shifted for energies, which are extrapolated from a Gaussian smearing of 0.2 eV. Each energy had a search for lower electronic states. rev-vdW-DF2's also tested for a magnet, and the other methods have spin only where it found one. Wavenumbers are with the slab held still, so by the reduced mass the stretch of a bond to one of its atoms is too low, by up to about half where that atom is much the lighter. Reactants and products are each at their lowest found, and apart, from runs that aren't among those timed here. Atoms count as bonded within 1.22 times the sum of their covalent radii plus 0.1 Å, and hollows of different stacking aren't told apart.", "search": "The learned potential PET-MAD began 18 scans and 40 guesses with the bonds half made, and refined the lowest, which it also tried at 24 other places. Another learned potential climbed from 32 copies of the lowest tops. DFT tried 2 of the lowest paths, and a lower one may exist. Moves between sites and conformers are taken to be faster than the step. One calculator jumped between all these structures, which is the likely cause of any warning on its trajectory's energy.", "known_errors": ["Against 15 barriers of small molecules on Ru, Rh, Ir and NiAl, derived from measurements (three are those of functionals that match molecular beams, one of them RPBE), the mean absolute error was 0.41 eV (46% of the mean size) in rev-vdW-DF2, 0.50 (55%) in r²SCAN+rVV10, 0.35 (39%) in optB88-vdW and 0.16 (18%) in RPBE. On average rev-vdW-DF2 put the 7 from the gas 0.56 eV (77%) too low, the 5 splittings on the surface 0.29 eV (31%) too low and the 3 recombinations 0.28 eV (22%) too high. In rev-vdW-DF2, 29 differences between them of over 0.2 eV (0.87 on average) were 58% off, and 86% had the right sign. So rev-vdW-DF2 missed our pass mark (0.2 eV and 25%, with differences under 50% off and 85% right in sign). RPBE met it. Trends between faces are barely tested. No measured case had a halogen, a precursor or a large ligand, or was on Mo or a silicide.", "A random 162 steps were searched again on PET-MAD alone, about three times as hard and from another seed. In rev-vdW-DF2 its top was over 0.1 eV lower (about 14% of a typical barrier) in 24, and that much higher in 11. Only 10 of the lower ones were converged saddles that lead to the products, and those were at most 0.5 eV lower.", "As a test of the program alone, VASP made r²SCAN+rVV10 single points on the same structures for 1099 steps of smaller fragments without spin. Its barriers differed from our DFT code's by a mean 0.004 eV (0.6% of their mean size), and by at most 0.03."], "outcome": "The top is a saddle that was converged on DFT's forces, with a negative curvature along its mode. DFT relaxations from its two sides gave the structures before and after it. Those could stop at 0.05 eV/Å, so either may be a shelf and no true minimum.", "top_above_the_reactants_eV": {"rev-vdW-DF2": 0.68, "r²SCAN+rVV10": 0.61, "optB88-vdW": 0.77, "RPBE": 1.1, "range": "0.49 eV, 62% of their mean size (0.16 eV without RPBE)"}, "reaction_energy_eV": {"rev-vdW-DF2": -0.06, "r²SCAN+rVV10": -0.17, "optB88-vdW": 0.0, "RPBE": 0.39, "range": "0.56 eV, 361% of their mean size (0.17 eV without RPBE)", "signs": "differ, but only by RPBE's"}, "rates": {"about": "By transition-state theory, at kT/h over the highest in free energy of the top and the two sides, with no tunnelling, diffusion or count of equivalent paths. Where two fragments meet, a constant is per site, and is to be multiplied by both coverages. The adsorbate's atoms vibrate harmonically on a rigid slab, with imaginary modes and those under 50 cm⁻¹ raised to that, which understates the entropy of what is loosely bound.", "°C": [200, 300, 400], "forward": {"rev-vdW-DF2_zero_point_change_to_the_top_eV": -0.14, "rev-vdW-DF2_prefactor_over_the_top_at_300_°C_per_s": "6.1e+11", "log10_rate_constant_per_s": {"rev-vdW-DF2": [6.1, 7.1, 7.8], "r²SCAN+rVV10": [6.8, 7.7, 8.3], "optB88-vdW": [5.0, 6.2, 7.1], "RPBE": [1.6, 3.4, 4.7], "range": [5.2, 4.3, 3.6], "range_without_RPBE": [1.8, 1.5, 1.2]}}, "backward": {"rev-vdW-DF2_zero_point_change_to_the_top_eV": -0.03, "rev-vdW-DF2_prefactor_over_the_top_at_300_°C_per_s": "1.3e+13", "log10_rate_constant_per_s": {"rev-vdW-DF2": [5.5, 6.9, 7.9], "r²SCAN+rVV10": [5.1, 6.6, 7.6], "optB88-vdW": [5.1, 6.5, 7.5], "RPBE": [5.9, 7.2, 8.1], "range": [0.8, 0.7, 0.6], "range_without_RPBE": [0.4, 0.4, 0.4]}}}, "in_rev-vdW-DF2": {"apart": {"CH3CH2CH2C*": "C to 3 Ir", "CH2CH2CH2C*": "C to 3 Ir; C to 1 Ir", "H*": "H to 1 Ir"}, "along_the_path": {"before": {"eV_against_the_top_on_the_structures_mesh": -0.69, "parting_C8–H10_Å": 1.11, "bonded": "C to 3 Ir"}, "top": {"eV_against_the_top_on_the_structures_mesh": 0.0, "parting_C8–H10_Å": 1.53, "bonded": "C to 3 Ir; C to 1 Ir; H to 1 Ir"}, "after": {"eV_against_the_top_on_the_structures_mesh": -0.53, "parting_C8–H10_Å": 2.48, "bonded": "C to 3 Ir; C to 1 Ir; H to 3 Ir"}}, "at_the_top": {"bonds_to_the_slab_Å": {"C1–Ir(s)": [2.02, 2.03, 2.03], "C8–Ir(s)": [2.31], "H10–Ir(s)": [1.63]}, "own_bonds_Å": {"C1–C2": 1.5, "C2–C5": 1.54, "C5–C8": 1.52}, "bader_charge_e": -0.17, "bader_charges_e": {"C1": -0.38, "C2": 0.06, "C5": 0.06, "C8": -0.12}, "work_function_eV": {"clean": 5.75, "with_it": 4.77}, "d_band_centre_of_the_bonded_atoms_when_clean_eV": -2.13, "largest_move_of_a_slab_atom_Å": 0.2, "wavenumbers_cm-1": "817i 109 134 152 218 301 349 420 432 451 557 731 825 854 927 1017 1061 1089 1145 1184 1211 1280 1322 1391 1401 1406 2023 2909 2916 2942 2947 2958 2993", "structure_Å": "C1 0.00 0.00 1.27; C2 -0.22 0.14 2.75; H3 0.42 0.96 3.13; H4 0.11 -0.79 3.25; C5 -1.70 0.40 3.12; H6 -2.29 -0.51 2.89; H7 -1.74 0.54 4.21; C8 -2.36 1.62 2.49; H9 -3.24 1.92 3.07; H10 -3.48 1.15 1.57; H11 -1.70 2.50 2.46; Ir(s) -1.35 -0.86 0.04; Ir(s) 1.45 -0.83 0.11; Ir(s) 0.07 1.61 0.04; Ir(s) -2.69 1.56 0.20"}}, "run_times": ["a search for a fragment's poses with the learned potential PET-MAD (107 atoms): 351 s on 16 vCPUs (AMD EPYC).", "a search for a step's saddles with the learned potential PET-MAD (107 atoms): 1,227 s on 16 vCPUs (AMD EPYC).", "rev-vdW-DF2 search for a saddle and its ends in our DFT code, with the learned potential PET-MAD choosing the steps (107 atoms): 1,002 s on 16 vCPUs (AMD EPYC).", "rev-vdW-DF2 relaxation of a slab in our DFT code (96 atoms): 58 s on 16 vCPUs (AMD EPYC).", "rev-vdW-DF2 single point on a slab in our DFT code, with a search for lower electronic states, 3 runs (96 to 107 atoms): 37 to 686 s each on 16 vCPUs (AMD EPYC).", "r²SCAN+rVV10 single point on a slab in our DFT code, with a search for lower electronic states, 2 runs (96 to 107 atoms): 276 to 346 s each on 16 vCPUs (AMD EPYC).", "optB88-vdW single point on a slab in our DFT code, with a search for lower electronic states, 2 runs (96 to 107 atoms): 70 to 120 s each on 16 vCPUs (AMD EPYC).", "RPBE single point on a slab in our DFT code, with a search for lower electronic states, 2 runs (96 to 107 atoms): 52 to 83 s each on 16 vCPUs (AMD EPYC).", "searches for saddles and their ends with a learned potential, and not DFT (107 atoms): 23 s on one shared H100.", "rev-vdW-DF2 force constants of an adsorbate by finite differences in our DFT code, 2 runs (107 atoms): 898 to 1,161 s each on 16 vCPUs (AMD EPYC)."]}